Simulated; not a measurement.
{"formula": "AgC2N3", "space_group": "Pnma", "property": "refractive index and optical absorption", "method": {"name": "r²SCAN+rVV10 by independent particles, moved to HSE06's gap, without excitons, local fields, phonons or spin–orbit coupling", "program": "dft", "known_error": "In our tests on 54 crystals with direct gaps over 1.2 eV, it missed the refractive index measured below the gap by 3% on average, while Abbe numbers were about a quarter too high, and absorption near the edge was often only half the measured."}, "notes": ["Local fields would lower the index and the absorption most for light polarised perpendicular to its chains.", "Coordinates of k are in the reciprocal axes of the conventional cell.", "The remaining notes are on the crystal's structure and ground state.", "The gap in r²SCAN+rVV10 is typically 20 to 30% too narrow, by our tests."], "caution": "The crystal's structure or ground state is in some doubt; see the notes after the results.", "structure": {"cell": {"a": 16.015, "b": 3.4, "c": 6.05}, "sites": [["Ag", "4c", 0.0815, 0.25, 0.1029], ["C", "4c", 0.2754, 0.25, 0.9806], ["C", "4c", 0.4109, 0.25, 0.1092], ["N", "4c", 0.2025, 0.25, 0.9719], ["N", "4c", 0.3553, 0.25, 0.9563], ["N", "4c", 0.4675, 0.25, 0.2307]], "relaxed_in": "r²SCAN+rVV10", "starting_structure": "a calculated one from the Materials Project"}, "values": {"refractive_index_at_long_wavelengths": 1.95, "electronic_permittivity": 3.79, "refractive_index_at_589_nm": 2.0, "refractive_index_at_589_nm_by_polarisation": {"along a": 2.37, "along b": 1.68, "along c": 1.88}, "birefringence_at_long_wavelengths": 0.637, "birefringence_at_589_nm": 0.688, "abbe_number": 27, "onset_of_direct_absorption_at_1_per_μm_eV": 4.99, "onset_above_band_gap_eV": 0.3, "onset_of_direct_absorption_at_10_per_μm_eV": 5.09, "direct_absorption_at_589_nm_per_μm": 0, "efficiency_of_an_ideal_solar_cell_0.5_μm_thick_by_direct_absorption_percent": 0.0}, "ground_state": {"method": "r²SCAN+rVV10", "program": "dft", "energy_above_hull_meV_per_atom": 423, "magnetic_order": "none"}, "notes_on_the_results": {"notes": ["Every transition is moved up by 1.08 eV, which makes the least direct gap 4.99 eV, as in HSE06. The band gap in HSE06 is 4.69 eV, and without phonons nothing is absorbed between the two.", "The transition across r²SCAN+rVV10's least direct gap, at a point near k = (0, 0.47, 0.45), is weak: its Kane energy 2|p|²/m is 0.69 eV, as a mean over polarisations (0.83 along a, 0.98 along b and 0.28 along c). Several states lie at each end, and the Kane energy is summed over those at one end. The first transition at that point whose mean Kane energy is 1 eV or more lies 0.06 eV higher.", "The polarisations' onsets lie close together: their spread, from where one reaches 1 per μm to where all do, is 0.01 eV.", "Up to 12 eV, the mean ε₂, smoothed, has peaks of 8.8 at 6.9 eV and 2.8 at 11.3 eV.", "The onsets share the error of HSE06's gap. In our tests on crystals other than halides to which it gave 4 to 6 eV, HSE06 missed 14 measured band gaps by 0.4 eV on average, nearly always too narrow, and 28 edges of absorption by as much, either way.", "The remaining notes are on the crystal's structure and ground state.", "Another structure of this formula, one from the Materials Project in space group P3_121, lies 11 meV per atom below the crystal."]}, "run_times": {"this_property": ["HSE06 single point with band energies (24 atoms, 18 k-points, bands at 6 k-points): 3.8 min on 16 vCPUs (Intel Xeon).", "r²SCAN+rVV10 single point with independent-particle optics, 2 runs (24 atoms, 48 k-points): 32 s (1 k-point for the optics, 42 empty bands) and 5.9 min (71 empty bands) on 4 vCPUs (AMD EPYC).", "Together these used 86 vCPU-minutes."]}}